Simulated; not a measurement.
{"formula": "BaNb3O7N", "space_group": "Cm", "property": "effective masses", "method": {"name": "r²SCAN without spin–orbit coupling or phonons, as the bare bands' conductivity masses, averaged over each edge's carriers at 300 K", "program": "The DFT code and BoltzTraP2 26.3.1", "known_error": "We have no test on bands as narrow as its holes', whose masses depend strongly on the functional, and whose real carriers often hop as small polarons, while in our tests the electrons' masses of 12 semiconductors were 8% off HSE06's."}, "notes": ["A carrier's mass is the harmonic mean over directions.", "The distance to the next band is the least at one k-point, among the states within 0.1 eV of the edge.", "Values are capped at 50 mₑ. A heavier mass is only rough, and the interpolation's noise can make it far too light.", "Coordinates of k are in the reciprocal axes of the conventional cell.", "The remaining notes are on the crystal's structure and ground state.", "The gap in r²SCAN is typically 20 to 30% too narrow, by our tests."], "caution": "The crystal's structure or ground state is in some doubt; see the notes after the results.", "structure": {"cell": {"a": 20.93, "b": 3.834, "c": 8.969, "beta": 89.1}, "sites": [["Ba", "2a", 0, 0, 0], ["Ba", "2a", 0.0264, 0, 0.5388], ["Nb", "2a", 0.2463, 0, 1.0236], ["Nb", "2a", 0.3779, 0, 0.3207], ["Nb", "2a", 0.3712, 0, 0.7051], ["Nb", "2a", 0.6373, 0, 0.8298], ["Nb", "2a", 0.6406, 0, 0.2257], ["Nb", "2a", 0.7634, 0, 0.5245], ["O", "2a", 0.1626, 0, 0.1896], ["O", "2a", 0.1595, 0, 0.8846], ["O", "2a", 0.2971, 0, 0.5164], ["O", "2a", 0.308, 0, 0.1709], ["O", "2a", 0.2976, 0, 0.8586], ["O", "2a", 0.4253, 0, 0.5221], ["O", "2a", 0.4321, 0, 0.8414], ["O", "2a", 0.4461, 0, 0.1984], ["O", "2a", 0.5782, 0, 0.3655], ["O", "2a", 0.5891, 0, 0.0487], ["O", "2a", 0.7181, 0, 0.3483], ["O", "2a", 0.7224, 0, 0.0327], ["O", "2a", 0.8504, 0, 0.677], ["O", "2a", 0.8628, 0, 0.3528], ["N", "2a", 0.5628, 0, 0.7371], ["N", "2a", 0.7026, 0, 0.6639]], "relaxed_in": "r²SCAN", "starting_structure": "a calculated one from the Materials Project"}, "values": {"electron_mass_mₑ": 0.95, "electron_masses_by_direction_mₑ": {"along b": 0.47, "along c": 0.98, "along a": "over 50"}, "electron_density_of_states_mass_mₑ": 1.9, "effective_density_of_conduction_states_at_300_K_per_cm3": 6.5e+19, "conduction_bottom_at": "Γ", "distance_to_the_next_conduction_band_eV": 0.73, "hole_mass_mₑ": 3.8, "hole_masses_by_direction_mₑ": {"along c": 1.4, "along a": 18, "along b": "over 50"}, "hole_density_of_states_mass_mₑ": 8.8, "effective_density_of_valence_states_at_300_K_per_cm3": 6.5e+20, "valence_top_at": "near k = (0, 0.24, 0)", "distance_to_the_next_valence_band_eV": 0.39}, "ground_state": {"method": "r²SCAN", "program": "dft", "energy_above_hull_meV_per_atom": 102, "magnetic_order": "none"}, "notes_on_the_results": {"notes": ["Electrons, whose edge lies at Γ: 0.47 mₑ along b, 0.98 along c and 2500 along a, with a harmonic mean of 0.95. Their density-of-states mass, with all bands and valleys, is 1.90 mₑ. At the edge's own wavevector, the next band lies 0.88 eV higher. Among the states within 0.1 eV of the edge, that vertical distance falls to about 0.73 eV.", "The valence band comes within 0.02 eV of its top at Γ too.", "Holes, whose edge lies at a point near k = (0, 0.24, 0): 1.38 mₑ along c, 18.4 along a and 170 along b, with a harmonic mean of 3.81. Their band comes within 0.02 eV of that edge at Γ, where the gap counts as direct. Their density-of-states mass, with all bands and valleys, is 8.76 mₑ. At the edge's own wavevector, the next band lies 0.66 eV lower. Among the states within 0.1 eV of the edge, that vertical distance falls to about 0.39 eV.", "The remaining notes are on the crystal's structure and ground state.", "The crystal's relaxation moved far from the starting structure.", "Another structure of this formula, one from the Materials Project in space group Cm too but with its atoms arranged differently, lies 17 meV per atom below the crystal."]}, "run_times": {"this_property": ["r²SCAN single point with band energies, 5 runs (24 atoms, 36 k-points): from 18 s (bands at 46 k-points) to 86 s (bands at 320 k-points) on 16 vCPUs, summing to 3.7 min.", "r²SCAN single point with band energies (24 atoms, 36 k-points, bands at 1 k-point): 20 s on 4 vCPUs (AMD EPYC).", "BoltzTraP2, band interpolation and Boltzmann transport (24 atoms, 3 bands, 554 irreducible k-points): 4 s on 4 vCPUs (AMD EPYC).", "Together these used 61 vCPU-minutes."]}}